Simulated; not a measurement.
{"formula": "C22H12Cl2N2O", "space_group": "P-1", "property": "orbital make-up of the electronic states", "method": {"name": "r²SCAN+rVV10, with Löwdin's projections of the states", "program": "our DFT code", "known_error": "In our tests on 61 crystals, our DFT code and VASP agreed within 0.05 eV on a centre and 1 point on a share nine times in ten, but another choice of orbitals often changes a share by 10 to 60% of itself, and typically moves a centre by 0.1 eV, or by 0.3 for an early metal's d and 0.7 for a metal's p."}, "notes": ["Our DFT code projects the states on free atoms' orbitals, made orthogonal by Löwdin's method, and our own script averages over energy, so counts and shares are approximate.", "A shell's centre is the mean energy of the middle 80% of its filled states, over all its element's atoms, and its marks are the means around their 10% and 90% points. Its count includes its share of the bonds, so a formally empty shell has one too.", "Energies are from the valence-band top, and states are counted down to −12 eV. A shell may have gaps between its marks, so its centre is a mean and needn't be a level. Weight in a distant band can pull a mark far out, and the centre too.", "The shares of the highest filled and the lowest empty state are means over any states that are degenerate with them. Those within 0.3 eV can differ, since a flatter band nearby can outweigh that state.", "The rest of the states lies in shells that aren't named, such as most elements' outer s, or in no orbital, as between the atoms.", "The remaining notes are on the crystal's structure and ground state.", "In a crystal of molecules, the gap in r²SCAN+rVV10 was typically 35 to 45% narrower than by G₀W₀ in our tests."], "caution": "Some of these results are doubtful; see the notes after them.", "structure": {"cell": {"a": 7.634, "b": 8.903, "c": 13.386, "alpha": 78.43, "beta": 85.64, "gamma": 72.84}, "sites": [["C", "2i", 0.0079, 0.3747, 0.3515], ["C", "2i", 0.0208, 0.9835, 0.3162], ["C", "2i", 0.0609, 0.8388, 0.271], ["C", "2i", 0.0941, 0.1125, 0.2948], ["C", "2i", 0.1088, 0.5314, 0.589], ["C", "2i", 0.128, 0.9814, 0.6129], ["C", "2i", 0.1436, 0.8303, 0.5916], ["C", "2i", 0.248, 0.1376, 0.1219], ["C", "2i", 0.2449, 0.7591, 0.2328], ["C", "2i", 0.2444, 0.1414, 0.2262], ["C", "2i", 0.2463, 0.5855, 0.5285], ["C", "2i", 0.2386, 0.0788, 0.5695], ["C", "2i", 0.253, 0.6579, 0.1638], ["C", "2i", 0.265, 0.7331, 0.5307], ["C", "2i", 0.3989, 0.1515, 0.06], ["C", "2i", 0.3973, 0.1651, 0.2657], ["C", "2i", 0.4076, 0.7732, 0.2656], ["C", "2i", 0.4198, 0.5734, 0.1276], ["C", "2i", 0.42, 0.4098, 0.8387], ["C", "2i", 0.4236, 0.3108, 0.77], ["C", "2i", 0.4514, 0.8214, 0.7957], ["C", "2i", 0.4495, 0.8302, 0.8982], ["H", "2i", 0.0977, 0.413, 0.5904], ["H", "2i", 0.1131, 0.4109, 0.3024], ["H", "2i", 0.1261, 0.6479, 0.1384], ["H", "2i", 0.3378, 0.5076, 0.4821], ["H", "2i", 0.2979, 0.2979, 0.7458], ["H", "2i", 0.3735, 0.7765, 0.4894], ["H", "2i", 0.334, 0.8049, 0.7636], ["H", "2i", 0.3311, 0.8208, 0.9464], ["H", "2i", 0.3964, 0.1472, 0.98], ["H", "2i", 0.4052, 0.8488, 0.32], ["H", "2i", 0.3976, 0.1672, 0.3465], ["H", "2i", 0.4257, 0.4954, 0.0743], ["O", "2i", 0.0657, 0.2183, 0.7334], ["N", "2i", 0.0067, 0.775, 0.6489], ["N", "2i", 0.3315, 0.1575, 0.5311], ["Cl", "2i", 0.0642, 0.1122, 0.0652], ["Cl", "2i", 0.2106, 0.5141, 0.8857]], "relaxed_in": "r²SCAN+rVV10", "starting_structure": "a measured one from the Crystallography Open Database"}, "values": {"filled_shells": {"C 2p": {"electrons_per_atom": 2.7, "centre_eV": -5.2, "lower_mark_eV": -9.6, "upper_mark_eV": -1.4}, "H 1s": {"electrons_per_atom": 0.7, "centre_eV": -6.18, "lower_mark_eV": -10.1, "upper_mark_eV": -3.7}, "O 2p": {"electrons_per_atom": 4.6, "centre_eV": -3.64, "lower_mark_eV": -7.1, "upper_mark_eV": -1.0}, "N 2p": {"electrons_per_atom": 3.2, "centre_eV": -4.57, "lower_mark_eV": -8.3, "upper_mark_eV": -2.0}, "Cl 3p": {"electrons_per_atom": 5.1, "centre_eV": -3.65, "lower_mark_eV": -6.9, "upper_mark_eV": -1.8}}, "shares_within_0.3_eV_of_the_valence_band_top_percent": {"C 2p": 85, "N 2p": 12, "Cl 3p": 1, "the rest": 1}, "shares_within_0.3_eV_of_the_conduction_band_bottom_percent": {"C 2p": 74, "O 2p": 18, "N 2p": 3, "Cl 3p": 2, "the rest": 4}, "shares_of_the_highest_filled_state_percent": {"C 2p": 85, "N 2p": 12, "O 2p": 1, "Cl 3p": 1, "the rest": 1}, "shares_of_the_lowest_empty_state_percent": {"C 2p": 75, "O 2p": 17, "N 2p": 2, "Cl 3p": 1, "the rest": 4}}, "ground_state": {"method": "r²SCAN+rVV10", "program": "our DFT code", "energy_above_hull_meV_per_atom": 320, "magnetic_order": "none"}, "notes_on_the_results": {"notes": ["What a shell has below the lowest energy that is counted, as in the 2s bands of N, O and F, is left out, so its count can be short. That limit may run through a band here, so the marks and centres of H 1s may depend on it.", "The remaining notes are on the crystal's structure and ground state.", "Its volume ends 7% smaller than in the measured structure from which it began. The calculation leaves out thermal and zero-point expansion."]}, "run_times": {"this_property": ["Our DFT code, r²SCAN+rVV10 single point with density of states (78 atoms, 36 k-points, 280-point k-mesh for the density of states): 4.6 min on 16 vCPUs (AMD EPYC)."]}}